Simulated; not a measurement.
{"material": "amorphous Zr₀.₈Y₀.₂O₁.₆₃N₀.₁₈ on GaN", "family": "amorphous insulators on GaN and silicon carbide", "design": {"channel": "GaN", "host": "Zr", "guest": "Y", "share": 0.2, "nitrogen": 0.1}, "what": "band alignment of amorphous Zr₀.₈Y₀.₂O₁.₆₃N₀.₁₈ on GaN(0001)", "method": "The line-up is the mean of 10 stacks in r²SCAN, and the insulator's edges are the median of 6 vibrating cells in dielectric-dependent PBE0. All were quenched with the learned potential PET-MAD. The channel's edges are HSE06's, with spin–orbit coupling. The code is our DFT code, but for the channel's lattice and spin–orbit shift and the permittivity, which are VASP's. The interfaces are abrupt, with no interlayer. A stack has a gap if r²SCAN gives it over 0.3 eV at its one k-point. The others are averaged in, and the barriers are unsound if they are the majority. The optical permittivity is from r²SCAN in VASP.", "check_against_measurements": {"summary": "Barriers for holes were compared with 18 photoemission values from three groups, mostly of simple oxides on GaN. A change of insulator within one group's values was 0.63 eV off, against 1.03 eV for predicting no change, but among the metal oxides alone it was hardly better than predicting no change. Barriers for electrons failed the same check (1.6 eV off, no better than no change), and oxynitrides, the interface's own dipole and the other properties are unchecked.", "properties": {"barrier for holes": {"bar": "missed, with an error in a change of 0.63 eV, where 0.5 was allowed and predicting no change gives 1.03", "least_change_taken_as_resolved": "0.65 eV"}}, "failed": {"barrier for electrons": "an error in a change of 1.63 eV, against a bar of 0.50 and 1.60 for predicting no change"}}, "known_limit": "Against 12 measured cases on GaN and SiC, ten of this method's conduction edges were within about 0.8 eV, as often high as low. MgO's was about 3 eV too low, and that of an oxide of Al and Ti 1.5 eV too high. So a change in the barrier for electrons between insulators was no better than predicting none.", "caveats": ["By our own rule, a cell is partly crystallised if its cations' strongest Bragg peak is over half a perfect crystal's. Glassy ones have 0.15 to 0.4 of it, and some lie between.", "The hybrid's gaps of these glasses can miss those of real films by about 2 eV either way. Silica's is 9.9 eV against a measured 8.9 (Afanas'ev and Stesmans, 2000), and MgO's barriers on GaN are 2.3 eV for holes and 0.1 for electrons, against a measured 1.2 and 2.8 (Supardan and colleagues, 2019)."], "against_photoemission": "This very pair wasn't compared. In the check's ZrO₂ on GaN, the insulator's conduction edge over the channel's valence edge is 0.32 eV below one group's measured value, and the barrier for holes is 0.75 eV above one group's measured value. Nitrogen moves the valence edge, and this design may miss by another amount.", "percent_of_stacks_with_a_gap": 100.0, "channel_gap_ev": 3.154, "values": {"electron_barrier_ev": 1.034, "hole_barrier_ev": 0.578, "insulator_gap_ev": 4.767, "density_g_cm3": 5.25, "optical_permittivity": 4.715}, "standard_errors_of_sampling": {"electron_barrier_ev": 0.158, "hole_barrier_ev": 0.123, "insulator_gap_ev": 0.112, "density_g_cm3": 0.05, "optical_permittivity": 0.038}, "partly_crystallised_but_counted_with_the_rest": {"stacks": "0 of 10", "cells_of_the_glass": "0 of 6"}, "definitions": "The barrier for holes is the channel's valence edge less the insulator's, and that for electrons is the insulator's conduction edge less the channel's. By our own rule, the glass's valence edge passes over one filled level for every 20 anions, which in oxides usually puts it 0.2 to 0.7 eV under the highest, and with nitrogen can put it further. Its conduction edge passes over up to as many empty levels that are spread over fewer than ten atoms.", "run_times": ["r²SCAN and HSE06 on the channel's crystal in our DFT code (4 atoms): 11 s on 16 vCPUs (Intel Xeon).", "melt, quench and vibrations of the glass with PET-MAD, 6 runs (98 atoms): 2,125 to 4,148 s each on 4 vCPUs (AMD EPYC).", "r²SCAN relaxation of the glass in our DFT code, 6 runs (98 atoms): 139 to 574 s each on 16 vCPUs (Intel Xeon).", "levels of the glass in our DFT code, once with HSE06 and twice with dielectric-dependent PBE0, 6 runs (98 atoms): 274 to 1,052 s each on 16 vCPUs (Intel Xeon).", "melt and quench of the insulator on the channel with PET-MAD, 10 runs (289 atoms): 1,428 to 4,522 s each on 16 vCPUs (AMD EPYC).", "r²SCAN relaxation of the stack in our DFT code, 10 runs (379 atoms): 509 to 1,255 s each on 16 vCPUs (Intel Xeon)."]}